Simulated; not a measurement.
{"material": "amorphous Ga₆₀Sn₁₆In₁₃Zn₁₁ oxide", "family": "amorphous oxide semiconductors", "design": {"base": "Ga", "second": "In", "second_percent": 13, "third": "Zn", "third_percent": 11, "fourth": "Sn", "fourth_percent": 16}, "nominal_atomic_percent": {"Ga": 23.76, "In": 5.15, "O": 60.4, "Sn": 6.34, "Zn": 4.36}, "method": "One cell of this glass, which learned potentials quenched from the melt and DFT then relaxed. One cell's values scatter about the glass's. Springs kept the hot anions from pairing. So fast a quench leaves more disorder than a real glass has, and the composition may really crystallise or unmix. VASP then calculated the cells in r²SCAN+rVV10 at one k-point, without spin. A cell counts as relaxed if no force is over 0.15 eV/Å. A learned potential proposes how the ions follow a strain or a field, and directions in which it slides are pinned. That can leave one cell's modulus a fifth too high. The moduli are Voigt's averages, an upper bound. Neighbours are counted within 1.32 times the cation's usual distance to its three nearest anions, and their means are over the cations. The mean bond length averages each kind of bond's median. The formation energy is from the elements' crystals and molecules, whose runs had their own cutoff and k-meshes, with no correction. The electrons' responses are plain r²SCAN's. The spectrum is of independent electrons on a finer mesh, with the empty bands raised by HSE06's shift. Tauc's line is fitted where α is 30,000 to 200,000 per cm, and no gap is given where it ends well below the cells' lowest transitions. The index is at 633 nm, from ε∞ in a finite field, with that spectrum's dispersion.", "check_against_measurements": {"summary": "Against measurements on dense films and bulk glasses of oxides and oxynitrides, this method's mean error, and its root-mean-square error in a change, were: density 1% low and 5% (45 cases); Young's modulus 18% low and 21% (29 cases); index 1% high and 3% (34 cases); dielectric constant κ 3% low and 37% (76 cases); Tauc gap 13% low and 23% (31 cases, and 1 with no value). Over amorphous materials of all sorts, they were 1% high and 2% for 50 bond lengths, and 1% high and 13% for 53 coordination numbers. No formation energy or thermal conductivity was compared.", "properties": {"density": {"bar": "met", "least_change_taken_as_resolved": "12%"}, "Young's modulus": {"bar": "missed, with an error in a change of 21% (23% among films), against a bar of 11% and 64% for predicting no change", "least_change_taken_as_resolved": "26%"}, "refractive index": {"bar": "missed, with an error in a change of 4.1% among films, against a bar of 3.5% and 19% for predicting no change", "least_change_taken_as_resolved": "7%"}, "dielectric constant κ": {"bar": "missed, with an error in a change of 37% (45% among films), against a bar of 15% and 90% for predicting no change", "least_change_taken_as_resolved": "57%"}, "mean bond length": {"bar": "missed, with an error in a change of 2.7% among films, against a bar of 2% and 22% for predicting no change", "least_change_taken_as_resolved": "4%"}, "mean coordination number": {"bar": "missed, with an error in a change of 13% (15% among films), against a bar of 10% and 69% for predicting no change", "least_change_taken_as_resolved": "17%"}}}, "atoms_in_the_cell": {"Ga": 23, "In": 5, "O": 58, "Sn": 6, "Zn": 4}, "density_g_per_cm3": 5.675, "youngs_modulus_gpa": 95.756, "mean_coordination": 4.816, "mean_bond_length_angstrom": 1.963, "formation_energy_ev_per_atom": -1.889, "bulk_modulus_gpa": 91.988, "shear_modulus_gpa": 36.093, "failures": [], "structure_from_the_learned_potential": {"cubic_cell_side_angstrom": 10.654, "positions_angstrom": {"Ga": [[2.442, 4.431, 8.032], [7.932, 6.948, 10.155], [2.905, 3.678, 4.827], [1.382, 1.65, 10.127], [7.151, 1.054, 7.105], [0.248, 9.552, 2.883], [2.386, 6.491, 10.162], [8.917, 8.818, 8.167], [7.94, 2.439, 4.011], [1.307, 10.107, 8.134], [6.572, 9.686, 0.063], [2.664, 1.229, 2.516], [4.763, 9.499, 7.682], [9.19, 5.088, 4.872], [4.706, 1.323, 5.408], [10.307, 5.698, 8.049], [6.021, 4.533, 5.641], [0.416, 3.191, 2.67], [9.962, 3.728, 10.469], [3.632, 10.525, 10.365], [1.224, 1.827, 6.387], [6.802, 4.067, 1.431], [9.616, 2.072, 8.151]], "In": [[4.819, 9.325, 3.036], [10.629, 6.273, 2.029], [9.363, 0.043, 5.566], [9.112, 0.834, 1.405], [6.903, 4.029, 9.139]], "O": [[3.375, 1.607, 9.858], [7.701, 2.4, 8.165], [4.123, 4.415, 8.843], [3.814, 2.619, 1.877], [1.836, 7.847, 5.469], [1.795, 2.561, 3.817], [1.924, 10.26, 3.425], [6.11, 8.471, 1.383], [7.753, 3.959, 5.09], [1.11, 7.242, 0.564], [0.7, 10.346, 6.215], [10.205, 9.773, 1.193], [5.442, 0.465, 6.913], [1.984, 3.559, 6.472], [6.385, 6.056, 9.784], [1.405, 5.886, 8.602], [9.352, 2.414, 2.787], [2.958, 9.632, 7.46], [2.878, 1.092, 5.772], [6.729, 8.693, 3.917], [9.91, 1.856, 10.195], [3.13, 5.229, 3.967], [9.503, 10.502, 3.578], [8.652, 6.883, 1.23], [4.741, 3.201, 5.343], [6.117, 5.595, 2.204], [0.035, 8.898, 8.604], [8.216, 6.595, 4.278], [3.733, 7.436, 9.367], [7.839, 8.797, 9.725], [1.753, 3.489, 9.682], [5.916, 8.029, 7.359], [8.206, 4.249, 0.212], [3.636, 5.888, 6.78], [5.15, 9.927, 9.499], [10.118, 5.867, 6.241], [0.007, 7.814, 3.398], [0.295, 4.374, 1.178], [9.033, 6.834, 8.694], [3.22, 5.297, 0.688], [8.735, 8.498, 6.274], [6.687, 2.804, 2.743], [5.723, 3.324, 0.099], [7.063, 0.545, 0.972], [10.032, 2.086, 6.239], [7.476, 1.155, 5.253], [9.81, 4.001, 8.626], [1.169, 1.684, 1.412], [4.298, 8.929, 5.276], [0.857, 1.319, 8.239], [10.474, 4.799, 3.632], [3.935, 10.566, 1.501], [8.639, 0.058, 7.651], [5.66, 6.261, 5.014], [3.825, 7.535, 3.085], [4.741, 0.684, 3.722], [6.402, 5.071, 7.354], [1.828, 10.25, 10.013]], "Sn": [[7.203, 7.234, 2.567], [4.954, 6.29, 8.3], [3.589, 6.902, 5.026], [3.668, 3.45, 0.009], [2.45, 9.765, 5.381], [6.994, 7.687, 5.618]], "Zn": [[4.11, 5.834, 2.26], [5.482, 1.493, 1.932], [10.626, 7.461, 5.291], [0.451, 8.858, 10.496]]}}, "structure_relaxed_by_dft": {"cubic_cell_side_angstrom": 10.608, "positions_angstrom": {"Ga": [[2.435, 4.427, 7.986], [7.898, 6.906, 10.14], [2.899, 3.655, 4.805], [1.37, 1.631, 10.081], [7.093, 1.039, 7.103], [0.232, 9.526, 2.85], [2.397, 6.495, 10.131], [8.864, 8.763, 8.133], [7.903, 2.402, 3.996], [1.269, 10.059, 8.087], [6.541, 9.648, 0.06], [2.671, 1.202, 2.523], [4.726, 9.424, 7.634], [9.193, 5.027, 4.871], [4.704, 1.309, 5.383], [10.27, 5.683, 8.018], [6.017, 4.509, 5.602], [0.434, 3.166, 2.654], [9.96, 3.726, 10.414], [3.608, 10.455, 10.291], [1.199, 1.828, 6.312], [6.796, 4.044, 1.439], [9.564, 2.058, 8.105]], "In": [[4.81, 9.284, 3.012], [0.022, 6.248, 2.059], [9.288, 0.032, 5.533], [9.067, 0.858, 1.391], [6.892, 4.031, 9.099]], "O": [[3.359, 1.595, 9.797], [7.654, 2.405, 8.125], [4.131, 4.38, 8.788], [3.778, 2.619, 1.867], [1.816, 7.803, 5.421], [1.778, 2.51, 3.834], [1.918, 10.195, 3.406], [6.095, 8.423, 1.381], [7.742, 3.913, 5.092], [1.146, 7.245, 0.614], [0.665, 10.276, 6.165], [10.108, 9.723, 1.169], [5.39, 0.451, 6.906], [1.949, 3.562, 6.433], [6.336, 6.032, 9.776], [1.407, 5.89, 8.587], [9.283, 2.47, 2.735], [2.918, 9.566, 7.434], [2.867, 1.078, 5.765], [6.721, 8.668, 3.919], [9.867, 1.845, 10.149], [3.113, 5.2, 3.927], [9.464, 10.541, 3.539], [8.659, 6.852, 1.246], [4.725, 3.187, 5.342], [6.114, 5.576, 2.21], [0.035, 8.803, 8.545], [8.183, 6.528, 4.282], [3.738, 7.447, 9.311], [7.823, 8.76, 9.704], [1.736, 3.482, 9.636], [5.927, 7.983, 7.342], [8.198, 4.258, 0.211], [3.615, 5.862, 6.76], [5.143, 9.888, 9.436], [10.106, 5.849, 6.218], [10.548, 7.807, 3.401], [0.339, 4.374, 1.174], [8.953, 6.781, 8.641], [3.243, 5.283, 0.667], [8.711, 8.468, 6.228], [6.62, 2.789, 2.761], [5.716, 3.294, 0.101], [7.025, 0.557, 0.968], [9.952, 2.083, 6.167], [7.375, 1.118, 5.231], [9.771, 3.978, 8.568], [1.151, 1.662, 1.423], [4.298, 8.879, 5.294], [0.837, 1.322, 8.173], [10.498, 4.771, 3.641], [3.924, 10.505, 1.473], [8.601, 0.06, 7.637], [5.62, 6.233, 4.978], [3.795, 7.516, 3.068], [4.65, 0.683, 3.685], [6.415, 5.086, 7.311], [1.787, 10.21, 9.97]], "Sn": [[7.207, 7.208, 2.569], [4.949, 6.264, 8.269], [3.561, 6.863, 5.0], [3.662, 3.429, 10.603], [2.437, 9.715, 5.357], [6.971, 7.626, 5.601]], "Zn": [[4.117, 5.808, 2.25], [5.447, 1.496, 1.88], [10.53, 7.491, 5.305], [0.412, 8.804, 10.443]]}}, "run_times": ["melt and quench on the learned potential PET-MAD-S 1.6 (with VASP's single points, to correct its pressure), 6 runs (96 to 99 atoms): 2,532 to 3,552 s each on 16 vCPUs (AMD EPYC, Intel Xeon).", "r²SCAN+rVV10 relaxation in VASP, 6 runs (96 to 99 atoms): 564 to 4,847 s each on 16 vCPUs (AMD EPYC, Intel Xeon).", "r²SCAN response to a field in VASP, 4 runs (96 to 99 atoms): 1,327 to 4,559 s each on 16 vCPUs (AMD EPYC, Intel Xeon).", "r²SCAN+rVV10 force constants in VASP, 4 runs (96 to 99 atoms): 1,080 to 1,716 s each on 16 vCPUs (AMD EPYC, Intel Xeon).", "r²SCAN+rVV10 elastic constants in VASP, 6 runs (96 to 99 atoms): 2,342 to 4,485 s each on 16 vCPUs (AMD EPYC, Intel Xeon).", "HSE06 levels in VASP, 4 runs (96 to 99 atoms): 336 to 573 s each on 16 vCPUs (AMD EPYC).", "r²SCAN optical spectrum in VASP, 4 runs (96 to 99 atoms): 1,481 to 2,709 s each on 16 vCPUs (AMD EPYC, Intel Xeon)."]}